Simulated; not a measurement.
{"formula": "LaMg2NbN4", "space_group": "Pmn2_1", "property": "surface energy and band edges", "of": {"face": "(2 3 0)", "termination": "half a plane of La2Mg4Nb2N6, with N at 0.18 Å beneath it as cut"}, "method": {"name": "r²SCAN on a slab, with HSE06 for the band edges that are marked so", "program": "dft", "known_error": "In our tests on ten faces, ionisation energies were on average 0.4 eV off in HSE06 and 0.8 in r²SCAN, and up to 1.1 and 1.7 too low (MgO), and seven faces' affinities 0.3 and 0.4 eV off on average, and up to 0.9 and 1.2; the surface energy is untested."}, "notes": ["The band edges are the crystal's own, and leave out the face's states in the gap.", "The cut leaves half of one plane on each side, and a face that ends in a whole plane can have very different values.", "The cut breaks 5.8 Mg–N (2.08 to 2.20 Å), 4.4 La–N (2.38 to 2.42 Å) and 1.5 Nb–N (1.98 Å) bonds per nm², for the two new faces together.", "The slab is bare and stoichiometric. A learned potential (PET-OMat) chose its cut and starting positions, from which r²SCAN relaxed it, with its middle held. A reconstruction may have been missed.", "The remaining notes are on the crystal's structure and ground state.", "The gap in r²SCAN is typically 20 to 30% too narrow, by our tests."], "caution": "Some of these results are doubtful; see the notes after them.", "values": {"surface_energy_J_per_m2": 1.35, "ionisation_energy_eV": 3.31, "electron_affinity_eV": 0.47, "ionisation_energy_hse06_eV": 3.7, "electron_affinity_hse06_eV": 0.19, "gap_at_face_eV": 0.32, "filled_surface_states_above_valence_top_eV": 0.78, "empty_surface_states_below_conduction_bottom_eV": 1.74, "tensile_surface_stress_averaged_over_directions_N_per_m": 1.5, "outer_atoms_move_out_from_slab_middle_A": {"N": -0.09, "Nb": -0.01, "Mg": -0.28, "La": 0.11}}, "structure": {"cell": {"a": 7.4, "b": 5.938, "c": 5.465}, "sites": [["La", "2a", 0, 0.1776, 0], ["Mg", "4b", 0.2493, 0.3316, 0.4846], ["Nb", "2a", 0, 0.8056, 0.4797], ["N", "2a", 0, 0.1352, 0.5322], ["N", "2a", 0, 0.786, 0.1245], ["N", "4b", 0.2162, 0.6608, 0.6055]], "relaxed_in": "r²SCAN", "starting_structure": "a calculated one from the Alexandria database", "slab": {"atoms": 144, "thickness_A": 15.7, "surface_cell": {"a": 5.46, "b": 25.18, "gamma": 90.0}}}, "ground_state": {"method": "r²SCAN", "program": "dft", "energy_above_hull_meV_per_atom": 10, "magnetic_order": "none"}, "notes_on_the_results": {"notes": ["The surface stress isn't converged with thickness: a thinner slab gives 1.8 N/m."]}, "run_times": {"this_property": ["The learned potential PET-OMat, first guess at the structure, which DFT may not use (16 atoms): 15 s on 4 vCPUs (AMD EPYC).", "The learned potential PET-OMat, screening and relaxations of candidate slabs, 4 runs (at most 128 atoms): from 65 s (1 face) to 7.2 min (13 faces) on 16 vCPUs, summing to 13 min.", "r²SCAN relaxation in a fixed cell, 6 runs (cell with vacuum): from 18 s (32 atoms, 9 k-points, 5 steps) to 2.5 min (144 atoms, 5 k-points, 6 steps) on 16 vCPUs (AMD EPYC), summing to 5.3 min.", "r²SCAN single point, 7 runs: from 14 s (16 atoms, 60 k-points) to 42 s (16 atoms, 240 k-points) on 4 vCPUs (AMD EPYC), summing to 2.8 min.", "r²SCAN single point, 13 runs: from 14 s (48 atoms, 6 k-points, cell with vacuum) to 4.8 min (96 atoms, 40 k-points, cell with vacuum) on 16 vCPUs (AMD EPYC), summing to 17 min.", "r²SCAN single point with band energies, 3 runs (12 k-points, cell with vacuum): from 53 s (48 atoms, bands at 22 k-points) to 6.5 min (144 atoms, bands at 13 k-points) on 16 vCPUs (AMD EPYC), summing to 9.3 min.", "r²SCAN single point with band energies, 2 runs (16 atoms, bands at 1 k-point): 12 s (36 k-points) and 15 s (54 k-points) on 4 vCPUs (AMD EPYC).", "HSE06 single point with band energies (16 atoms, 54 k-points, bands at 2 k-points): 25 s on 16 vCPUs (AMD EPYC).", "HSE06 single point, 3 runs (cell with vacuum): from 44 s (32 atoms, 6 k-points) to 5.3 min (96 atoms, 3 k-points) on 16 vCPUs (AMD EPYC), summing to 7.3 min.", "Together these used 14 vCPU-hours.", "These runs were for 5 cuts of its faces together."]}}